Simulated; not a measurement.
{"formula": "Mn3RuRh12", "space_group": "P4/mmm", "property": "electric field gradients and quadrupole couplings", "method": {"name": "r²SCAN", "program": "dft", "known_error": "In our tests on 74 crystals, none a known magnet or with a U, 83 quadrupole couplings lay typically 10% from the measured ones, but small ones can be far off, and in four salts with nearly degenerate d orbitals Fe's Mössbauer splittings were mostly 1.6 to 3 times too large."}, "notes": ["The gradients are for atoms at rest. Vzz is the tensor's principal value of largest size. A coupling is the size of eQVzz/h, for the isotope's tabulated quadrupole moment Q (Stone, IAEA, INDC(NDS)-0833, 2021). A site's number counts its element's sites in the structure's order.", "The gradients are those of the magnetic state, whose order, uneven filling of the orbitals or slight distortion can give a site a gradient or an asymmetry that the structure's symmetry forbids. Where it makes a site's atoms differ, the largest is given. An NQR line leaves out the hyperfine field of that order, which would split it.", "The remaining notes are on the crystal's structure and ground state.", "r²SCAN can give a metal moments that are too large, or that the real one lacks, and can choose the wrong order."], "caution": "Some of these results are doubtful; see the notes after them.", "values": {"sites": {"Mn1": {"Vzz_1e21_V_per_m2": -0.82, "asymmetry": 0.0, "Vzz_axis": "along c", "isotope": "55Mn", "quadrupole_coupling_size_MHz": 6.51, "highest_NQR_line_MHz": 1.95}, "Mn2": {"Vzz_1e21_V_per_m2": -0.51, "asymmetry": 0.0, "Vzz_axis": "along c", "isotope": "55Mn", "quadrupole_coupling_size_MHz": 4.1, "highest_NQR_line_MHz": 1.23}, "Ru": {"Vzz_1e21_V_per_m2": null}, "Rh1": {"Vzz_1e21_V_per_m2": -1.85, "asymmetry": 0.0}, "Rh2": {"Vzz_1e21_V_per_m2": -1.25, "asymmetry": 0.0}, "Rh3": {"Vzz_1e21_V_per_m2": -0.98, "asymmetry": 0.0}, "Rh4": {"Vzz_1e21_V_per_m2": null}, "Rh5": {"Vzz_1e21_V_per_m2": -1.17, "asymmetry": 0.51}}}, "structure": {"cell": {"a": 3.79, "c": 15.272}, "sites": [["Mn", "1a", 0, 0, 0], ["Mn", "2g", 0, 0, 0.2494], ["Ru", "1b", 0, 0, 0.5], ["Rh", "1c", 0.5, 0.5, 0], ["Rh", "1d", 0.5, 0.5, 0.5], ["Rh", "2h", 0.5, 0.5, 0.2504], ["Rh", "4i", 0, 0.5, 0.1248], ["Rh", "4i", 0, 0.5, 0.3773]], "relaxed_in": "r²SCAN", "starting_structure": "a calculated one from the Alexandria database"}, "ground_state": {"method": "r²SCAN", "program": "dft", "energy_above_hull_meV_per_atom": 12, "magnetic_order": "antiferromagnetic"}, "notes_on_the_results": {"notes": ["In 10²¹ V/m², Vzz comes out as +0.25 (asymmetry 0.00) at Ru and −0.63 (asymmetry 0.58) at Rh4. That isn't given as a value, since it changes much with the k-points.", "At Mn1, a coarser mesh of k-points changes the gradient by 8%.", "By Löwdin's projections, Mn1's d orbitals hold 5.53 electrons, and dxy + dx²−y² − (dxz + dyz)/2 − dz² is −0.04, with z along the axis of Vzz; Mn2's d orbitals hold 5.50 electrons, and dxy + dx²−y² − (dxz + dyz)/2 − dz² is −0.04, with z along the axis of Vzz. These counts move charge from anions to cations, so they compare only between sites with like neighbours, and to about 0.03 electron. A positive imbalance makes Vzz more positive, but uneven p orbitals, which aren't counted, often outweigh it.", "At Rh1, Rh2, Rh3 and Rh5, a coarser mesh of k-points may change the gradient by up to a quarter, or by 0.04 × 10²¹ V/m² where it is small."]}, "run_times": {"this_property": ["r²SCAN single point with electric field gradients, 2 runs (32 atoms, spin-polarised): 2.2 min (128 k-points) and 3.1 min (242 k-points) on 16 vCPUs (Intel Xeon).", "r²SCAN single point (32 atoms, 648 k-points, spin-polarised): 10 min on 16 vCPUs (Intel Xeon).", "Together these used 4.2 vCPU-hours."]}}